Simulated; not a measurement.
{"formula": "RhAu2Zn4", "space_group": "I4/mmm", "property": "Bader charges", "method": {"name": "r²SCAN, with Bader's analysis of the density", "program": "our DFT code", "known_error": "In our tests on over 100 crystals, our DFT code's and VASP's mean charges of an element differed by 0.01 e in the median, and by about 0.3 e at most, in perchlorates, where our DFT code's match a calculation with all the electrons."}, "notes": ["A Bader charge is not an oxidation state: in a salt it's usually smaller, and in an alloy it also counts how the atoms share the space.", "Our own script averages the atoms' charges, and gives any maximum of the density on a bond between two like atoms of a non-metal or metalloid to those atoms.", "Electrons between the atoms, as in an electride, count as an atom's unless the density has a maximum there.", "The values leave out spin–orbit coupling."], "values": {"mean_charges_e": {"Rh": -0.75, "Au": -0.6, "Zn": 0.48}, "mean_basin_volumes_Å3": {"Rh": 18.7, "Au": 20.3, "Zn": 13.2}}, "structure": {"cell": {"a": 4.287, "c": 12.209}, "sites": [["Rh", "2a", 0, 0, 0], ["Au", "4e", 0, 0, 0.2429], ["Zn", "8g", 0, 0.5, 0.1095]], "relaxed_in": "r²SCAN", "starting_structure": "a calculated one from the Alexandria database"}, "ground_state": {"method": "r²SCAN", "program": "our DFT code", "energy_above_hull_meV_per_atom": 98, "magnetic_order": "none"}, "run_times": {"this_property": ["Our DFT code, r²SCAN single point with Bader charges (7 atoms, 800 k-points): 30 s on 4 vCPUs (Intel Xeon)."]}}